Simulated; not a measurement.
{"material": "amorphous SiO₂/largely crystalline HfO₂ with an oxide layer of 50% Sc and 50% Y", "family": "dipole layers between amorphous silica and largely crystalline hafnia", "design": {"dopant": "Y", "codopant": "Sc", "share": 50}, "added_cations_1e14_per_cm2": {"Sc": 3.63, "Y": 3.63}, "method": "Learned potentials made this structure. NEP89 quenched the two films, and PET-MAD relaxed them, and then, with every mass set to 25 u, melted the middle of the stack at 5000 K, held it at 3200 K for 4.5 ps, cooled it to 1400 K in 9 ps and then to 100 K, and relaxed it. r²SCAN at 500 eV (PAW, Γ point, dipole correction) then relaxed it for up to 12 steps, towards 0.12 eV/Å. Atoms tagged 0 stayed where the potentials put them, and those tagged 2 moved as one body. The undoped stacks' and crystalline oxides' values were calculated beforehand in the DFT code, with the same PAW files. A threshold shift is the vacuum step of a blank, which is the same stack with a layer of HfO₂, less this stack's.", "check_against_measurements": "This method missed its check: for six elements, differences between mean shifts were 0.32 V off, where 0.25 was allowed and predicting no change gives 0.44. That supports a large change's direction, and not its size. The other quantities are unchecked. Measured with Sc alone, in other stacks: −0.05 V for a whole film of its oxide, with fixed charge taken out (Adachi et al., ECS Transactions 11(4), 157, 2007). Measured with Y alone, in other stacks: −0.14 V for 0.1 nm of its oxide, and −0.22 V for 0.7 nm (Zheng et al., IEEE Transactions on Electron Devices, 2022).", "limits": "There is no silicon channel, gate metal or fixed charge, and the layer was put at the interface by hand. The potentials have no explicit long-range electrostatics. PET-MAD's energies favour large dipoles more than r²SCAN's do, so it probably exaggerates differences between layers. The slab's free faces can set its gap. The melt's height is fixed by an assumed volume for each oxide, which the added thickness mostly repeats.", "note": "This is one small glass. Its step scatters from glass to glass by 0.6 to 1.2 V, depending on the layer, so only the mean of many is a prediction. A state's shares are as the DFT code divides it among the atoms, and another division would give other shares.", "zero_of_the_shifts": "The blank only adds HfO₂ to HfO₂, which should shift nothing, yet its vacuum step lies 0.26 ± 0.05 V from that of the stack with no layer, for an unknown cause. So the zero of these shifts is unsure by about that much, and those from the blank were mostly more negative than the measured ones.", "threshold_shift_of_all_cells_V": {"mean": -0.287, "standard_error": 0.081, "cells": 128, "mean_from_the_stack_with_no_layer": -0.023}, "r2SCAN": {"vacuum_step_hafnia_less_silica_eV": -2.295, "slab_gap_eV": 4.13, "highest_filled_state_shares": {"O": 0.95, "Si": 0.04, "Hf": 0.0, "Y": 0.0, "Sc": 0.02}, "lowest_empty_state_shares": {"O": 0.39, "Si": 0.0, "Hf": 0.6, "Y": 0.0, "Sc": 0.0}, "threshold_shift_V": -0.09, "largest_force_left_eV_per_angstrom": 0.109, "dopants": {"Sc": {"effective_coordination_number": 4.79, "oxygen_bond_angstrom": 2.041, "share_of_its_oxygens_on_Si": 0.47, "share_of_its_oxygens_on_Hf": 0.58}, "Y": {"effective_coordination_number": 5.07, "oxygen_bond_angstrom": 2.248, "share_of_its_oxygens_on_Si": 0.48, "share_of_its_oxygens_on_Hf": 0.67}}, "Si_O_Si_bridges": 38, "oxygens_on_one_Si": 20, "O_O_bonds": 0}, "structure_from_the_learned_potentials": {"cell_angstrom": [10.5, 10.5, 29.0], "elements": "O Si Si Si O O O Si O O O Si Si O Si O Si Si Si O Si O O Si O O O Si Si O O O O O Si O O Si O O Si O O O O Si O O Si O O O O Si O Si O O O Si Si O O Si O O O O O O O O Hf O O Hf O O O O Hf O O Hf Hf O Hf O O O Hf O Hf O O O O O Hf O Hf O O O Hf O O Hf O O Hf Hf O O Hf O O O O Hf Hf O O O O Hf O Hf O O Hf O O O Hf O O O Hf O Hf O O Hf O Y O O O Y O O O Y O O Sc Sc Sc Sc Y O O O", "tags": "11100011111001000110111001011001110001011000001100101011000001110010000121212211121221122211111221212111221211112122221122111122221211222222112111111111111111111111", "positions_angstrom": [[5.328, 4.562, 12.995], [6.545, 5.637, 13.473], [6.415, 7.322, 9.206], [1.159, 3.825, 6.011], [6.919, 7.622, 6.027], [6.469, 1.469, 6.248], [10.161, 4.437, 10.071], [1.632, 3.109, 16.098], [9.249, 2.743, 12.274], [7.089, 2.866, 10.183], [3.97, 9.895, 11.341], [8.874, 3.632, 6.337], [10.361, 4.846, 8.512], [7.959, 6.105, 17.54], [3.841, 4.795, 5.815], [1.033, 4.197, 7.598], [7.846, 0.888, 6.926], [7.106, 1.294, 9.895], [4.721, 9.834, 9.908], [4.77, 3.497, 5.416], [5.995, 8.598, 14.185], [10.029, 1.124, 10.062], [0.49, 8.456, 12.714], [8.081, 8.376, 6.911], [1.217, 0.791, 8.248], [1.099, 4.64, 16.132], [1.856, 8.238, 7.429], [0.282, 7.447, 13.968], [0.507, 10.482, 9.433], [8.982, 2.022, 6.63], [10.392, 9.069, 8.88], [6.161, 8.382, 15.783], [5.496, 8.438, 9.949], [6.893, 9.756, 13.588], [2.26, 1.358, 7.145], [3.602, 4.779, 7.414], [3.718, 9.927, 8.638], [9.407, 1.338, 11.539], [2.317, 4.683, 5.223], [6.02, 7.193, 13.363], [9.163, 2.355, 16.04], [7.567, 8.204, 8.47], [1.594, 2.268, 5.996], [10.159, 4.002, 5.385], [4.715, 6.122, 5.493], [6.066, 3.047, 6.299], [7.028, 5.457, 14.998], [5.63, 0.656, 9.916], [0.318, 7.854, 7.904], [0.245, 6.421, 8.678], [1.392, 10.032, 10.746], [8.157, 9.908, 6.37], [2.406, 2.788, 14.705], [4.162, 3.597, 8.356], [9.036, 3.686, 15.195], [3.946, 10.499, 12.806], [7.372, 3.883, 5.775], [3.384, 2.216, 7.958], [7.768, 0.681, 8.511], [3.17, 9.232, 7.262], [5.41, 7.195, 6.503], [4.291, 4.001, 9.9], [6.808, 6.146, 10.181], [0.985, 9.927, 12.307], [5.585, 6.609, 8.018], [2.811, 0.039, 6.369], [7.867, 0.749, 11.319], [9.612, 7.793, 6.783], [8.996, 4.578, 7.659], [4.389, 8.449, 6.571], [5.712, 3.369, 7.871], [4.423, 9.309, 13.917], [4.195, 10.349, 23.349], [2.73, 2.81, 17.322], [5.668, 10.35, 21.964], [2.603, 10.135, 19.646], [2.903, 8.607, 23.721], [8.188, 6.848, 21.769], [8.819, 2.522, 17.631], [7.094, 8.69, 20.035], [5.162, 8.877, 17.481], [8.191, 3.349, 21.771], [2.593, 6.515, 18.325], [4.195, 3.35, 23.351], [6.779, 5.102, 22.255], [9.533, 8.09, 18.985], [2.731, 9.316, 15.328], [5.662, 6.851, 21.962], [0.096, 1.599, 23.772], [0.096, 8.601, 23.774], [10.173, 8.903, 16.969], [1.674, 8.411, 20.176], [0.636, 6.782, 19.255], [9.42, 1.293, 19.942], [4.153, 4.734, 19.618], [2.942, 10.351, 21.763], [5.343, 8.598, 23.777], [4.119, 8.912, 19.282], [9.447, 3.349, 23.352], [6.166, 0.146, 17.983], [1.529, 5.104, 22.25], [1.708, 1.492, 20.064], [5.455, 2.313, 15.405], [0.456, 6.987, 17.213], [1.532, 1.602, 22.248], [0.411, 6.853, 21.959], [9.571, 5.619, 19.704], [6.782, 1.6, 22.257], [9.053, 10.367, 17.794], [1.182, 10.092, 18.25], [7.823, 0.053, 19.466], [7.93, 6.833, 19.43], [5.667, 3.351, 21.964], [6.966, 4.988, 20.107], [1.532, 8.602, 22.247], [0.416, 10.351, 21.958], [0.094, 5.101, 23.774], [5.341, 5.101, 23.777], [0.931, 9.808, 15.754], [2.445, 3.374, 19.441], [9.445, 6.85, 23.351], [8.193, 10.344, 21.771], [0.536, 3.303, 18.801], [5.942, 3.376, 17.812], [8.416, 1.166, 15.285], [0.095, 1.334, 18.4], [2.94, 3.352, 21.767], [9.45, 10.348, 23.35], [8.154, 5.102, 23.725], [8.156, 1.602, 23.726], [4.243, 3.432, 14.364], [2.9, 5.106, 23.721], [6.865, 1.733, 20.142], [3.605, 7.942, 16.439], [6.781, 8.6, 22.254], [2.936, 6.86, 21.765], [0.415, 3.352, 21.959], [2.904, 1.603, 23.72], [4.192, 6.852, 23.35], [5.344, 1.6, 23.777], [3.868, 6.72, 19.728], [4.137, 1.933, 19.24], [8.154, 8.6, 23.727], [4.906, 1.671, 17.344], [4.037, 4.979, 15.636], [8.908, 3.545, 19.648], [4.634, 1.417, 13.076], [2.318, 10.345, 13.25], [9.674, 7.88, 15.132], [5.955, 5.371, 16.891], [1.677, 5.185, 20.214], [3.88, 10.458, 16.664], [0.357, 2.046, 16.278], [7.059, 1.314, 13.707], [10.282, 5.979, 13.495], [10.254, 0.423, 12.59], [6.048, 4.431, 10.732], [2.395, 6.232, 16.294], [5.611, 3.357, 19.772], [9.52, 4.677, 11.935], [9.346, 5.65, 15.835], [1.786, 7.434, 14.682], [7.651, 5.161, 12.394], [5.511, 6.982, 18.43]]}, "structure_after_r2SCAN": {"cell_angstrom": [10.5, 10.5, 29.0], "elements": "O Si Si Si O O O Si O O O Si Si O Si O Si Si Si O Si O O Si O O O Si Si O O O O O Si O O Si O O Si O O O O Si O O Si O O O O Si O Si O O O Si Si O O Si O O O O O O O O Hf O O Hf O O O O Hf O O Hf Hf O Hf O O O Hf O Hf O O O O O Hf O Hf O O O Hf O O Hf O O Hf Hf O O Hf O O O O Hf Hf O O O O Hf O Hf O O Hf O O O Hf O O O Hf O Hf O O Hf O Y O O O Y O O O Y O O Sc Sc Sc Sc Y O O O", "tags": "11100011111001000110111001011001110001011000001100101011000001110010000121212211121221122211111221212111221211112122221122111122221211222222112111111111111111111111", "positions_angstrom": [[5.223, 4.068, 12.942], [6.38, 5.182, 13.402], [6.463, 7.266, 9.196], [1.159, 3.825, 6.011], [6.919, 7.622, 6.027], [6.469, 1.469, 6.248], [10.197, 4.328, 10.019], [1.527, 2.47, 15.891], [9.341, 2.53, 12.305], [7.14, 2.755, 10.201], [3.871, 9.616, 11.256], [8.874, 3.632, 6.337], [10.361, 4.846, 8.512], [7.919, 5.358, 17.374], [3.841, 4.795, 5.815], [1.033, 4.197, 7.598], [7.846, 0.888, 6.926], [7.105, 1.19, 9.913], [4.721, 9.725, 9.89], [4.77, 3.497, 5.416], [5.887, 8.139, 13.994], [10.06, 1.052, 10.092], [0.375, 8.099, 12.596], [8.081, 8.376, 6.911], [1.217, 0.791, 8.248], [0.979, 3.996, 15.891], [1.856, 8.238, 7.429], [0.199, 7.0, 13.787], [0.541, 10.446, 9.431], [8.982, 2.022, 6.63], [10.392, 9.069, 8.88], [6.117, 7.944, 15.579], [5.531, 8.354, 9.948], [6.762, 9.265, 13.309], [2.26, 1.358, 7.145], [3.602, 4.779, 7.414], [3.718, 9.927, 8.638], [9.426, 1.138, 11.564], [2.317, 4.683, 5.223], [5.786, 6.705, 13.241], [9.058, 1.678, 15.908], [7.567, 8.204, 8.47], [1.594, 2.268, 5.996], [10.159, 4.002, 5.385], [4.715, 6.122, 5.493], [6.066, 3.047, 6.299], [6.935, 5.015, 14.891], [5.628, 0.551, 9.996], [0.318, 7.854, 7.904], [0.245, 6.421, 8.678], [1.364, 9.881, 10.745], [8.157, 9.908, 6.37], [2.32, 2.178, 14.505], [4.162, 3.597, 8.356], [8.749, 3.056, 15.189], [3.82, 10.082, 12.75], [7.372, 3.883, 5.775], [3.384, 2.216, 7.958], [7.768, 0.681, 8.511], [3.17, 9.232, 7.262], [5.41, 7.195, 6.503], [4.27, 3.971, 9.902], [6.907, 6.06, 10.113], [0.881, 9.595, 12.258], [5.585, 6.609, 8.018], [2.811, 0.039, 6.369], [7.873, 0.593, 11.31], [9.612, 7.793, 6.783], [8.996, 4.578, 7.659], [4.389, 8.449, 6.571], [5.712, 3.369, 7.871], [4.325, 8.872, 13.809], [4.151, 9.557, 23.142], [2.604, 2.154, 17.125], [5.623, 9.558, 21.757], [2.555, 9.365, 19.421], [2.858, 7.815, 23.514], [8.143, 6.057, 21.562], [8.744, 1.71, 17.506], [7.02, 7.912, 19.83], [5.101, 8.111, 17.302], [8.147, 2.558, 21.564], [2.504, 5.756, 18.072], [4.151, 2.558, 23.144], [6.735, 4.311, 22.048], [9.481, 7.335, 18.835], [2.653, 8.703, 15.191], [5.618, 6.059, 21.755], [0.052, 0.807, 23.565], [0.052, 7.809, 23.567], [10.125, 8.215, 16.791], [1.644, 7.614, 19.965], [0.566, 6.021, 19.028], [9.372, 0.524, 19.769], [4.105, 3.968, 19.351], [2.898, 9.559, 21.556], [5.299, 7.807, 23.57], [4.059, 8.117, 19.112], [9.403, 2.558, 23.145], [6.128, -0.617, 17.816], [1.485, 4.312, 22.043], [1.664, 0.719, 19.846], [5.397, 1.728, 15.292], [0.363, 6.294, 16.991], [1.488, 0.81, 22.041], [0.367, 6.061, 21.752], [9.529, 4.847, 19.519], [6.738, 0.808, 22.05], [8.98, 9.617, 17.621], [1.103, 9.311, 18.077], [7.767, -0.718, 19.28], [7.893, 6.066, 19.252], [5.623, 2.559, 21.758], [6.903, 4.218, 19.914], [1.487, 7.81, 22.04], [0.372, 9.56, 21.751], [0.05, 4.309, 23.567], [5.296, 4.309, 23.57], [0.859, 9.201, 15.608], [2.384, 2.624, 19.2], [9.401, 6.059, 23.144], [8.149, 9.552, 21.564], [0.453, 2.553, 18.638], [6.0, 2.561, 17.704], [8.352, 0.486, 15.122], [0.033, 0.585, 18.225], [2.896, 2.56, 21.56], [9.406, 9.556, 23.144], [8.109, 4.311, 23.518], [8.112, 0.81, 23.519], [4.162, 2.815, 14.2], [2.856, 4.314, 23.514], [6.794, 0.941, 19.962], [3.549, 7.264, 16.227], [6.736, 7.808, 22.048], [2.891, 6.068, 21.558], [0.37, 2.561, 21.752], [2.859, 0.811, 23.513], [4.148, 6.06, 23.143], [5.3, 0.808, 23.57], [3.754, 5.948, 19.501], [4.073, 1.183, 19.015], [8.109, 7.808, 23.52], [4.926, 0.904, 17.176], [3.965, 4.316, 15.55], [8.83, 2.782, 19.45], [4.52, 0.992, 13.008], [2.221, 9.896, 13.227], [9.579, 7.338, 14.957], [5.922, 4.534, 16.769], [1.663, 4.448, 19.997], [3.77, 9.759, 16.614], [0.25, 1.417, 16.077], [6.991, 0.803, 13.599], [10.208, 5.537, 13.296], [10.172, 0.106, 12.574], [6.079, 4.337, 10.619], [2.341, 5.567, 16.052], [5.534, 2.581, 19.609], [9.39, 4.414, 11.777], [9.265, 5.048, 15.605], [1.704, 6.885, 14.478], [7.491, 4.837, 12.288], [5.412, 6.202, 18.186]]}, "run_times": ["melt and quench of 2 cells with the learned potential PET-MAD, 64 runs (164 atoms): 2,066 to 5,312 s each on 4 vCPUs (AMD EPYC, Intel Xeon).", "r²SCAN relaxation, 128 runs (164 atoms): 88 to 698 s each on 16 vCPUs (AMD EPYC, Intel Xeon).", "HSE06 single point, 4 runs (164 atoms): 453 to 908 s each on 16 vCPUs (AMD EPYC, Intel Xeon)."]}